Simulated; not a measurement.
{"film": "amorphous In–Hf–Zn oxide (In:Hf:Zn = 3:1:2)", "defect": "one added H", "series": "Added H atoms in amorphous In–Hf–Zn oxide (In:Hf:Zn = 3:1:2), from site to site", "method": "Plane-wave PAW DFT in our DFT code, at the one k-point (¼, ¼, ¼) and at the film's own fixed lattice. r²SCAN found the structures, with the middle of a smooth cutoff at 330 eV in the searches and then at 540 eV. HSE06, DD-PBE0 and HISS are single points at those structures, at 510 eV. DD-PBE0 has 1/ε∞ = 0.251 of exact exchange, by the film's calculated ε∞, and HISS is a double range-separated hybrid. An even number of electrons was relaxed without spin, and then tested for a lower magnetic state in r²SCAN, but in the hybrids only at saddles with a narrow gap. \"HSE06, relaxed\" is no single point, but has each structure converged again in HSE06. At each charge DFT relaxed starting structures about the site, and for a full shell that stayed there a learned potential proposed more. The lowest form at the site was taken, which needn't be the lowest in the cell. Where hops were searched, it then settled, step by step, into any lower minimum that it reaches with its electrons kept, either over less than 0.2 eV or, if that minimum is no hop away, by a way no higher than its lowest hop. Values are for the settled form unless they say otherwise. H was searched throughout one sphere, of radius 3.5 Å about an O, so its forms lie at different places. At +1 it's a hydroxyl. At −1 it was searched as H⁻ on metal, and separately as a hydroxyl beside two electrons that metals trap within 4.2 Å of the H, and a level takes the lower of those in each method unless it says otherwise. That second search mostly began by drawing two metals together as the O between them made way, or by making room for a lone pair on any Sn, Sb or Ge. It had no learned potential, hops or settling, so how fast its form arises is unknown, and charge 0 wasn't started from it. A hop moves an O or H by over 1.5 Å to another site, or changes what an H is bonded to. It keeps any trapped electrons at every minimum and saddle on its way, and in r²SCAN has a barrier back of at least 0.15 eV. Its barrier is r²SCAN's highest saddle over the start, with no zero-point energy or correction for images. Where it has several, those within 0.1 eV of that one were tested too, and some lower ones, as where its prefactor is large. Its rate adds the waiting time over any of them that lengthens the wait by a quarter or more in some method. An untested one may still be the slowest. A rate is along that one way, and counts no time in any minimum but the start. A hop's end may fall further. A single hop may be undone, so these aren't the activation energies of diffusion. Climbing-image nudged elastic bands (NEBs) ran towards the likeliest neighbouring minima. A saddle was sought at each hump, and any that converged was relaxed down both sides, until saddles, or NEBs with no hump, joined the two ends, or a few rounds had run. The lowest hops found are given, with each sort of end in turn. Rates are from harmonic transition-state theory with quantum modes and no thermal expansion, times Skodje and Truhlar's tunnelling factor for a parabolic barrier. A prefactor is one saddle's rate divided by exp(−barrier/kT), so it includes the zero-point energy, which the barrier leaves out. Every method's rate has r²SCAN's prefactor, in which any other mode within 15 cm⁻¹ of zero counts as 15. The modes are the whole cell's, at the lower cutoff. Structures and charges are r²SCAN's. A metal counts as bonded to O and to H within 2.65 and 2.45 Å for In, 2.75 and 2.45 Å for Hf and 2.5 and 2.25 Å for Zn. A bond to O is broken or made if it passes that by 0.15 Å on both sides. Coordinates are in Å from the O, the vacant site, the H or the middle of two H.", "film's_making": "The film is modelled by 6 cubic and periodic cells of 145 atoms, with no surface and no hydrogen of their own. They're fully oxidised (In at +3, Hf at +4, Zn at +2), so no cation dopes them, and they have no carriers. A learned potential cooled each from a melt, at 30 K/ps from 1,900 to 700 K, at no pressure. Its cations began mixed at random, and cells so small can't show whether they would separate. 1 more of this film's cells was dropped for beginning to crystallise. r²SCAN relaxed the cells to zero pressure, though a cube keeps a shear stress, mostly of 1 to 2 GPa, and aged them: it put a vacancy (neutral, and +2) or a proton at each O, or a hydride beside each metal atom, relaxed, undid that and relaxed again, and kept forms that were over 0.04 eV lower with no O–O or metal–metal bond. A wider search can still find lower ones. A sputtered or ALD film isn't made so, and its structure may differ.", "known_errors": "A random sample of defects was repeated, across some tens of amorphous oxides of In or Sn with various other cations. At the same structures, 55 r²SCAN barriers differed in VASP by 0.04 eV (root mean square; 5% of their mean). Against the RPA at the same structures, 227 barriers differed by 14% of their mean in r²SCAN, 8% in HSE06, 7% in DD-PBE0 and 18% in HISS (root mean squares). On average r²SCAN's were 7% lower, and HISS's 7% higher. The following tests are of the same methods in amorphous In–Ga–Zn oxides, and not in this film. At 34 sites r²SCAN's search was repeated with twice the effort and another seed. Of their 50 lowest barriers, 37 stayed within 0.05 eV. The rest moved by a median of 24%, and three several-fold, mostly as the defect began in another form. At the full cutoff and with opposite finite differences, 12 hops' r²SCAN prefactors moved by 0.08 of a decade (root mean square; 20%), but the harmonic approximation itself wasn't tested. Converged again in cells eight times as large, in r²SCAN at the lower cutoff, 61 barriers moved by 0.10 eV (root mean square; 12% of their mean), and most where the defect rearranges the film widely. Nine more had saddles whose filled level lay over r²SCAN's conduction edge or within 0.3 eV of it, and at least four of those ionised. Even with their electrons kept at the defect, the nine fell by 25% on average (17% in HSE06 at those structures), and two by over 75%. ", "lab_check": "Nothing that this method gives for defects in this film has been checked against measurements. Against six measured amorphous oxides with Sn or Mg, HSE06's gaps were on average 31% too narrow, and HISS's and DD-PBE0's 12 and 15% off (root mean squares). What follows is of the same method in oxides of In, Ga and Zn alone. We found no measurement of single hops in a film, or of H⁻'s, so only H⁺'s long-range diffusion was tested. For H⁺ in crystalline In₂O₃, HSE06's diffusivity at 450 °C was 6 times the measured one, within our bar of 30 times, but its activation energy was 44% (0.21 eV) too high, which misses our bar of 25%. In amorphous InGaZnO₄, HSE06's diffusivity (a geometric mean of eight cells) was off from four measured ones by a factor of 12 (from the logarithms' root mean square), within the bar of 30, being about 12 times too low at 100 °C and 19 times too high at 400. Its activation energy was 54% (0.44 eV) over the slope through those four, which misses the bar of 25%, and the other methods' were 46 to 68% over. The search was widened after the first comparison, in which HSE06 had a factor of 14 and 61%. The four are from one study, by way of a later paper's figure, of films rich in H whose ratio we took to be 1:1:1, and don't lie on one line: deuterium's slope up to 200 °C is 0.89 eV, and H's from 300 °C is 1.29. In crystalline ZnO, where we set no bar as measured slopes disagree, HSE06's diffusivity at 300 °C was about 85 times two measured ones, which traps may lower. Models of films' anneals and transistors' drift that were built on like calculations have missed their tests against measurements.", "cell": {"atoms": "In30 Hf10 Zn20 O85", "side_Å": 12.23, "film's_density_g/cm³": 7.16}, "site": "cell 6, site 91, an O that was chosen at random, apart from its cell's others", "charges": [{"charge": "+1", "start": {"hydrogen_is": "a hydroxyl", "hydrogen": [{"nearest_O_Å": 0.986, "next_O_Å": 1.76, "between_those_O_Å": 2.74, "nearest_O's_metals": "Zn at 1.96 Å (4 O), Hf at 2.12 Å (7 O)", "Bader_charge_e": 0.61}]}, "search": "29 relaxations at neighbouring places, 50 NEBs and 64 saddles", "hops": [{"hop": "the proton moves to another O", "saddles_on_the_way": 3, "H_moves_Å": [1.97], "film's_change": {"furthest_move": "Zn by 1.59 Å", "move_over_0.5_Å": "2 Zn and 4 O", "bonds_broken": "1 Hf–O and 2 Zn–O", "bonds_made": "4 Zn–O"}, "saddle": {"its_unstable_mode_moves_most": "H", "hydrogen": [{"nearest_O_Å": 1.219, "next_O_Å": 1.25, "between_those_O_Å": 2.45, "nearest_O's_metals": "In at 2.20 Å (6 O), In at 2.21 Å (6 O), Hf at 2.36 Å (7 O)", "Bader_charge_e": 0.62}], "atoms_within_3.5_Å_of_the_moving_H_xyz": "H 0.00 0.00 0.00; O 0.44 0.87 0.73; O -0.37 -1.04 -0.57; In 0.84 -0.61 2.33; Zn -1.50 -0.66 -2.11; Zn -1.92 0.69 1.74; O -1.21 -1.07 2.15; O -2.02 1.97 0.31; In 2.60 1.17 0.36; Hf 0.92 -2.55 -0.96; O 1.75 -2.13 0.97; O -0.54 0.83 -2.92; O 2.24 1.46 -1.72; O 1.49 -1.32 -2.51; Hf -0.30 3.09 0.98; In -1.82 2.15 -1.88", "imaginary_wavenumber_cm⁻¹": 985}, "end": {"hydrogen_is": "a hydroxyl", "hydrogen": [{"nearest_O_Å": 0.972, "next_O_Å": 2.33, "between_those_O_Å": 3.18, "nearest_O's_metals": "In at 2.24 Å (6 O), In at 2.27 Å (6 O), Hf at 2.41 Å (7 O)", "Bader_charge_e": 0.59}]}, "end_over_the_start_eV": {"r²SCAN": 0.21, "HSE06": 0.22, "DD-PBE0": 0.22, "HISS": 0.21, "HSE06, relaxed": 0.2}, "barrier_eV": {"r²SCAN": 0.37, "HSE06": 0.37, "DD-PBE0": 0.38, "HISS": 0.43, "HSE06, relaxed": 0.37}, "barrier's_range_across_methods": {"eV": 0.06, "percent_of_their_mean": 16}, "zero-point_change_eV": -0.14, "other_saddles_that_slow_it": [{"over_r²SCAN's_highest_eV": {"r²SCAN": -0.13, "HSE06": -0.16, "DD-PBE0": -0.16, "HISS": -0.27}, "imaginary_wavenumber_cm⁻¹": 58, "zero-point_change_eV": 0.01, "prefactor_THz": {"100 °C": 2.7, "250 °C": 3.1, "400 °C": 3.3}}, {"over_r²SCAN's_highest_eV": {"r²SCAN": -0.13, "HSE06": -0.14, "DD-PBE0": -0.15, "HISS": -0.24}, "imaginary_wavenumber_cm⁻¹": 50, "zero-point_change_eV": 0.0, "prefactor_THz": {"100 °C": 3.5, "250 °C": 3.7, "400 °C": 3.9}}], "rates": {"100 °C": {"prefactor_THz": 1300.0, "log10_of_the_rate_per_second": {"r²SCAN": 9.0, "HSE06": 9.1, "DD-PBE0": 9.2, "HISS": 9.2, "HSE06, relaxed": 9.2}, "range_in_decades": 0.2, "H's_rate_over_D's": 1.1}, "250 °C": {"prefactor_THz": 490.0, "log10_of_the_rate_per_second": {"r²SCAN": 9.9, "HSE06": 10.1, "DD-PBE0": 10.1, "HISS": 10.3, "HSE06, relaxed": 10.1}, "range_in_decades": 0.3, "H's_rate_over_D's": 1.1}, "400 °C": {"prefactor_THz": 290.0, "log10_of_the_rate_per_second": {"r²SCAN": 10.5, "HSE06": 10.6, "DD-PBE0": 10.6, "HISS": 10.8, "HSE06, relaxed": 10.6}, "range_in_decades": 0.3, "H's_rate_over_D's": 1.0}}, "notes": ["Its rates, and H's over D's (in r²SCAN), count the other saddles given too, while the barrier and the prefactor beside them are those of r²SCAN's highest alone. A height over it is from single points at both saddles, as the search left them, with spin tested only at a narrow gap. Relaxed HSE06 takes HSE06's."]}, {"hop": "the proton moves to another O", "saddles_on_the_way": 3, "at_the_highest": "H turns on its O", "H_moves_Å": [2.38], "film's_change": {"furthest_move": "Zn by 1.27 Å", "move_over_0.5_Å": "2 Zn, 2 O and 1 In", "bonds_broken": "1 In–O and 3 Zn–O", "bonds_made": "2 In–O and 2 Zn–O"}, "saddle": {"its_unstable_mode_moves_most": "H", "hydrogen": [{"nearest_O_Å": 0.963, "next_O_Å": 2.11, "between_those_O_Å": 2.68, "nearest_O's_metals": "Zn at 1.96 Å (4 O), Hf at 2.15 Å (7 O)", "Bader_charge_e": 0.54}], "atoms_within_3.5_Å_of_the_moving_H_xyz": "H 0.00 0.00 0.00; O 0.79 0.55 0.06; O 0.22 -1.99 0.67; Zn 0.30 1.93 1.36; Hf 2.42 -0.83 -0.09; In -0.54 -2.10 -1.39; O -0.74 -0.28 -2.53; In -0.60 -1.18 2.44; Zn -0.50 1.55 -2.38; O -2.46 -1.42 -0.70; O 0.32 0.65 2.87; O -1.77 2.16 -1.00; In -2.98 0.55 0.08; O 1.70 -2.01 -1.65; O -2.49 -0.15 2.03; O 2.96 0.48 -1.54; O 0.94 2.69 -2.01", "imaginary_wavenumber_cm⁻¹": 245}, "end": {"hydrogen_is": "a hydroxyl", "hydrogen": [{"nearest_O_Å": 1.006, "next_O_Å": 1.53, "between_those_O_Å": 2.49, "nearest_O's_metals": "In at 2.23 Å (6 O), In at 2.26 Å (6 O), Hf at 2.73 Å (7 O)", "Bader_charge_e": 0.59}]}, "end_over_the_start_eV": {"r²SCAN": 0.12, "HSE06": 0.09, "DD-PBE0": 0.09, "HISS": 0.02, "HSE06, relaxed": 0.08}, "barrier_eV": {"r²SCAN": 0.55, "HSE06": 0.55, "DD-PBE0": 0.55, "HISS": 0.55, "HSE06, relaxed": 0.56}, "barrier's_range_across_methods": {"eV": 0.0, "percent_of_their_mean": 1}, "zero-point_change_eV": -0.03, "rates": {"100 °C": {"prefactor_THz": 33.0, "log10_of_the_rate_per_second": {"r²SCAN": 6.1, "HSE06": 6.1, "DD-PBE0": 6.1, "HISS": 6.1, "HSE06, relaxed": 6.0}, "range_in_decades": 0.1, "H's_rate_over_D's": 1.3}, "250 °C": {"prefactor_THz": 33.0, "log10_of_the_rate_per_second": {"r²SCAN": 8.2, "HSE06": 8.2, "DD-PBE0": 8.2, "HISS": 8.2, "HSE06, relaxed": 8.2}, "range_in_decades": 0.0, "H's_rate_over_D's": 1.2}, "400 °C": {"prefactor_THz": 35.0, "log10_of_the_rate_per_second": {"r²SCAN": 9.4, "HSE06": 9.4, "DD-PBE0": 9.4, "HISS": 9.4, "HSE06, relaxed": 9.4}, "range_in_decades": 0.0, "H's_rate_over_D's": 1.2}}}, {"hop": "the proton moves to another O", "saddles_on_the_way": 3, "at_the_highest": "H turns on its O", "H_moves_Å": [3.16], "film's_change": {"furthest_move": "Zn by 1.27 Å", "move_over_0.5_Å": "1 Zn", "bonds_broken": "1 Zn–O", "bonds_made": "1 In–O and 1 Zn–O"}, "saddle": {"its_unstable_mode_moves_most": "H", "hydrogen": [{"nearest_O_Å": 0.974, "next_O_Å": 2.14, "between_those_O_Å": 2.68, "nearest_O's_metals": "Hf at 2.21 Å (6 O), Hf at 2.24 Å (7 O)", "Bader_charge_e": 0.56}], "atoms_within_3.5_Å_of_the_moving_H_xyz": "H 0.00 0.00 0.00; O 0.20 -0.60 -0.74; O 0.86 1.95 -0.25; O -2.01 -0.90 0.67; Hf 0.12 1.23 -1.98; Hf -0.53 -2.27 0.56; O -1.81 1.35 -1.51; In 1.35 1.66 1.85; O -0.73 1.45 2.37; O 2.76 -0.10 0.94; O 0.38 -1.70 2.39; Zn -2.85 -0.16 -0.96; O 1.64 -2.68 0.20; Zn -2.47 0.54 1.89; O -0.08 -0.26 -3.43", "imaginary_wavenumber_cm⁻¹": 272}, "end": {"hydrogen_is": "a hydroxyl", "hydrogen": [{"nearest_O_Å": 0.972, "next_O_Å": 1.99, "between_those_O_Å": 2.6, "nearest_O's_metals": "Hf at 2.26 Å (7 O), Hf at 2.30 Å (6 O), In at 2.34 Å (5 O)", "Bader_charge_e": 0.59}]}, "end_over_the_start_eV": {"r²SCAN": 0.13, "HSE06": 0.07, "DD-PBE0": 0.07, "HISS": 0.0, "HSE06, relaxed": 0.06}, "barrier_eV": {"r²SCAN": 0.63, "HSE06": 0.63, "DD-PBE0": 0.63, "HISS": 0.61, "HSE06, relaxed": 0.63}, "barrier's_range_across_methods": {"eV": 0.03, "percent_of_their_mean": 4}, "zero-point_change_eV": -0.03, "rates": {"100 °C": {"prefactor_THz": 49.0, "log10_of_the_rate_per_second": {"r²SCAN": 5.2, "HSE06": 5.2, "DD-PBE0": 5.2, "HISS": 5.5, "HSE06, relaxed": 5.2}, "range_in_decades": 0.4, "H's_rate_over_D's": 1.4}, "250 °C": {"prefactor_THz": 50.0, "log10_of_the_rate_per_second": {"r²SCAN": 7.6, "HSE06": 7.6, "DD-PBE0": 7.7, "HISS": 7.9, "HSE06, relaxed": 7.7}, "range_in_decades": 0.3, "H's_rate_over_D's": 1.3}, "400 °C": {"prefactor_THz": 51.0, "log10_of_the_rate_per_second": {"r²SCAN": 9.0, "HSE06": 9.0, "DD-PBE0": 9.0, "HISS": 9.2, "HSE06, relaxed": 9.0}, "range_in_decades": 0.2, "H's_rate_over_D's": 1.3}}}]}, {"charge": "−1", "start": {"hydrogen_is": "H on metal", "hydrogen": [{"nearest_O_Å": 2.41, "its_metals": "Zn at 1.75 Å (4 O), In at 1.84 Å (5 O)", "Bader_charge_e": -0.44}]}, "search": "22 relaxations at neighbouring places, 17 NEBs and 20 saddles", "ionising": "It can give electrons to the conduction band, as it becomes a hydroxyl. In r²SCAN the lowest such way found has its top 1.15 eV over the start. That is only an upper bound, and has no rate, since the band lies well over its true edge at this k-point.", "hops": [{"hop": "from H on metal to a hydroxyl", "saddles_on_the_way": 3, "H_moves_Å": [2.16], "film's_change": {"furthest_move": "In by 0.85 Å", "move_over_0.5_Å": "1 In and 3 O", "bonds_broken": "2 In–O and 1 Zn–O", "bonds_made": "3 In–O, 1 Hf–O and 2 Zn–O"}, "saddle": {"its_unstable_mode_moves_most": "H", "hydrogen": [{"nearest_O_Å": 1.512, "its_metals": "In at 1.82 Å (4 O)", "Bader_charge_e": -0.03}], "atoms_within_3.5_Å_of_the_moving_H_xyz": "H 0.00 0.00 0.00; O 1.51 0.03 -0.06; In -1.72 -0.43 0.41; Zn -0.10 1.71 2.20; Zn 2.07 1.86 -0.29; O 0.51 2.69 0.66; O -2.04 -0.97 -1.74; In 2.06 -0.47 1.93; Zn -1.14 0.75 -2.64; O -1.61 0.41 2.47; O 0.83 -2.76 -0.89; O 0.42 -1.87 2.40; In 2.52 -1.51 -1.04; Zn -1.06 3.11 -0.35; O -2.20 2.14 -1.60", "imaginary_wavenumber_cm⁻¹": 574}, "end": {"hydrogen_is": "a hydroxyl", "hydrogen": [{"nearest_O_Å": 0.992, "next_O_Å": 2.78, "between_those_O_Å": 2.97, "nearest_O's_metals": "Zn at 1.99 Å (4 O), In at 2.15 Å (6 O), In at 2.26 Å (6 O)", "Bader_charge_e": 0.51}], "trapped_electrons": {"of_the_highest_filled_level": "In with 4 O has 24% (and gains 0.83 e)"}}, "end_over_the_start_eV": {"r²SCAN": -0.17, "HSE06": -0.19, "DD-PBE0": -0.18, "HISS": 0.05, "HSE06, relaxed": -0.18}, "barrier_eV": {"r²SCAN": 0.44, "HSE06": 0.45, "DD-PBE0": 0.46, "HISS": 0.62, "HSE06, relaxed": 0.47}, "barrier's_range_across_methods": {"eV": 0.18, "percent_of_their_mean": 38}, "zero-point_change_eV": -0.1, "rates": {"100 °C": {"prefactor_THz": 230.0, "log10_of_the_rate_per_second": {"r²SCAN": 8.5, "HSE06": 8.3, "DD-PBE0": 8.2, "HISS": 6.0, "HSE06, relaxed": 8.0}, "range_in_decades": 2.5, "H's_rate_over_D's": 2.0}, "250 °C": {"prefactor_THz": 120.0, "log10_of_the_rate_per_second": {"r²SCAN": 9.9, "HSE06": 9.7, "DD-PBE0": 9.7, "HISS": 8.1, "HSE06, relaxed": 9.6}, "range_in_decades": 1.8, "H's_rate_over_D's": 1.6}, "400 °C": {"prefactor_THz": 93.0, "log10_of_the_rate_per_second": {"r²SCAN": 10.7, "HSE06": 10.6, "DD-PBE0": 10.5, "HISS": 9.3, "HSE06, relaxed": 10.5}, "range_in_decades": 1.4, "H's_rate_over_D's": 1.5}}, "notes": ["At the end, in r²SCAN, the highest filled level lies over the conduction edge or within 0.3 eV of it, so in a larger cell the band may take its electrons."]}, {"hop": "H moves among the metals", "saddles_on_the_way": 1, "H_moves_Å": [3.95], "film's_change": {"furthest_move": "O by 0.70 Å", "move_over_0.5_Å": "1 O", "bonds_made": "1 Hf–O and 2 Zn–O"}, "saddle": {"its_unstable_mode_moves_most": "H", "hydrogen": [{"nearest_O_Å": 2.32, "its_metals": "In at 1.75 Å (4 O)", "Bader_charge_e": -0.37}], "atoms_within_3.5_Å_of_the_moving_H_xyz": "H 0.00 0.00 0.00; In 1.55 0.29 0.76; O -2.14 0.40 0.80; O 2.12 0.04 -1.37; In -2.16 -0.96 -0.93; O -0.52 -1.51 2.02; In 1.28 -1.89 -1.44; O -1.82 1.00 -1.74; Hf -1.79 2.29 -0.11; O -0.76 -2.45 -1.44; O 0.85 1.24 2.66; O 0.19 2.84 -1.13; Zn 1.36 1.58 -2.30; O 2.21 -1.02 2.30", "imaginary_wavenumber_cm⁻¹": 235}, "end": {"hydrogen_is": "H on metal", "hydrogen": [{"nearest_O_Å": 2.131, "its_metals": "In at 1.79 Å (5 O), In at 2.04 Å (5 O)", "Bader_charge_e": -0.41}]}, "end_over_the_start_eV": {"r²SCAN": 0.34, "HSE06": 0.28, "DD-PBE0": 0.28, "HISS": 0.28, "HSE06, relaxed": 0.27}, "barrier_eV": {"r²SCAN": 0.77, "HSE06": 0.69, "DD-PBE0": 0.68, "HISS": 0.61, "HSE06, relaxed": 0.71}, "barrier's_range_across_methods": {"eV": 0.16, "percent_of_their_mean": 23}, "zero-point_change_eV": 0.01, "rates": {"100 °C": {"prefactor_THz": 3.3, "log10_of_the_rate_per_second": {"r²SCAN": 2.2, "HSE06": 3.2, "DD-PBE0": 3.3, "HISS": 4.3, "HSE06, relaxed": 2.9}, "range_in_decades": 2.1, "H's_rate_over_D's": 1.4}, "250 °C": {"prefactor_THz": 3.5, "log10_of_the_rate_per_second": {"r²SCAN": 5.2, "HSE06": 5.9, "DD-PBE0": 6.0, "HISS": 6.7, "HSE06, relaxed": 5.7}, "range_in_decades": 1.5, "H's_rate_over_D's": 1.3}, "400 °C": {"prefactor_THz": 3.6, "log10_of_the_rate_per_second": {"r²SCAN": 6.8, "HSE06": 7.4, "DD-PBE0": 7.4, "HISS": 8.0, "HSE06, relaxed": 7.2}, "range_in_decades": 1.2, "H's_rate_over_D's": 1.3}}}]}], "note_on_the_runs": "A run of rough relaxations has up to four, with the time of all and the steps of the longest.", "run_times": ["rough r²SCAN relaxations of a search, in our DFT code, 15 runs (146 atoms): 304 to 2,141 s each on 4 vCPUs (AMD EPYC, Intel Xeon).", "rough r²SCAN bands, with their saddles and descents, in our DFT code, 67 runs (146 atoms): 151 to 4,943 s each on 4 vCPUs (AMD EPYC, Intel Xeon).", "r²SCAN saddle search and single point, in our DFT code, 7 runs (146 atoms): 240 to 765 s each on 8 vCPUs (AMD EPYC, Intel Xeon).", "single points in HSE06, DD-PBE0, HISS, with the search for lower states, in our DFT code, 8 runs (146 atoms): 44 to 60 s each on one H100.", "HSE06 saddle search and single point, in our DFT code, 3 runs (146 atoms): 29 to 42 s each on one H100.", "r²SCAN relaxation and single point, in our DFT code, 5 runs (146 atoms): 202 to 337 s each on 8 vCPUs (AMD EPYC, Intel Xeon).", "HSE06 relaxation and single point, in our DFT code, 5 runs (146 atoms): 24 to 34 s each on one H100.", "the whole cell's rough r²SCAN force constants, by finite differences, in our DFT code, 10 runs (146 atoms): 140 to 197 s each on one H100.", "single points in HSE06, DD-PBE0, HISS, with the search for lower states, in our DFT code, 2 runs (146 atoms): 683 to 1,121 s each on 16 vCPUs (AMD EPYC, Intel Xeon).", "HSE06 saddle search and single point, in our DFT code, 2 runs (146 atoms): 902 to 1,676 s each on 16 vCPUs (Intel Xeon).", "single points in r²SCAN, HSE06, DD-PBE0, HISS, with the search for lower states, in our DFT code, 5 runs (146 atoms): 45 to 61 s each on one H100."]}